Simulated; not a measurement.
{"formula": "KGdHgS3", "space_group": "Cmcm", "property": "altermagnetism and spin splitting", "method": {"name": "r²SCAN+rVV10", "program": "dft", "known_error": "Its classing of a given order agreed with a second analysis for all 137 antiferromagnets in our tests, so it is as sure as the calculated order and structure."}, "notes": ["The values leave out spin–orbit coupling.", "The remaining notes are on the crystal's structure and ground state.", "The gap in r²SCAN+rVV10 is typically 20 to 30% too narrow, by our tests.", "r²SCAN+rVV10 can choose the wrong magnetic order, or give one to a crystal that really has none."], "values": {"is_altermagnet": false, "largest_spin_moment_within_a_sphere_μB": 6.96, "best_other_order_less_best_altermagnet_meV_per_magnetic_atom": -1.3}, "structure": {"cell": {"a": 4.114, "b": 14.045, "c": 10.69}, "sites": [["K", "4c", 0, 0.2616, 0.25], ["Gd", "4a", 0, 0, 0], ["Hg", "4c", 0, 0.5526, 0.25], ["S", "4c", 0, 0.9342, 0.25], ["S", "8f", 0, 0.3688, 0.5445]], "relaxed_in": "r²SCAN+rVV10", "starting_structure": "a calculated one from the Alexandria database"}, "ground_state": {"method": "r²SCAN+rVV10", "program": "dft", "energy_above_hull_meV_per_atom": 58, "magnetic_order": "antiferromagnetic"}, "notes_on_the_results": {"notes": ["In the calculated order, spins are opposed in all of the Gd–Gd pairs at 4.11 Å and in all at 5.35 Å. The real crystal's pattern can be another.", "It isn't an altermagnet, since a translation takes one spin's atoms to the other's, which makes the two spins' bands the same at every k-point. Of the orders that were searched, the best altermagnet lies 1.3 meV per Gd higher. That compares the best order of each sort on the structure and k-points of the search's rougher runs, and so leaves out what each gains by relaxing."]}}